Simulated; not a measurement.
{"formula": "YbIrSn", "space_group": "P-62m", "property": "Mössbauer parameters", "of": {"nucleus": "193Ir"}, "method": {"name": "r²SCAN", "program": "dft", "known_error": "These runs use's own PAW data, which differ from the ground state's."}, "notes": ["Spin–orbit coupling is left out, which can move the gradients at and beside Yb, Ir and Sn. In our tests it moved some heavy elements' by next to nothing, and Bi's in Bi₂Se₃ by over half.", "The remaining notes are on the crystal's structure and ground state.", "A real form can lie above another if it is made at high pressure or temperature. DFT can also misrank two forms, as r²SCAN puts rutile above anatase, and hcp Co above bcc.", "r²SCAN binds trivalent Yb too weakly, by about 0.6 eV for each Yb atom beyond its usual error, and divalent YbCl₂ by 0.4, in our tests against measurement. It also puts Yb's filled 4f levels too high, which narrows the gap of a compound of divalent Yb or closes it."], "caution": "The crystal's structure or ground state is in some doubt; see the notes after the results.", "values": {"sites": {"Ir1": {"isomer_shift_mm_per_s": 0.36, "quadrupole_splitting_mm_per_s": 1.19, "Vzz_1e21_V_per_m2": 7.7, "asymmetry": 0, "Vzz_axis": "along c"}, "Ir2": {"isomer_shift_mm_per_s": 1.06, "quadrupole_splitting_mm_per_s": 4.3, "Vzz_1e21_V_per_m2": 27.9, "asymmetry": 0, "Vzz_axis": "along c"}}, "mean_isomer_shift_mm_per_s": 0.83}, "structure": {"cell": {"a": 7.309, "c": 4.052}, "sites": [["Yb", "3f", 0.4082, 0, 0], ["Ir", "1a", 0, 0, 0], ["Ir", "2d", "1/3", "2/3", 0.5], ["Sn", "3g", 0.7418, 0, 0.5]], "relaxed_in": "r²SCAN", "starting_structure": "a calculated one from the Materials Project"}, "ground_state": {"method": "r²SCAN", "program": "dft", "energy_above_hull_meV_per_atom": 7, "magnetic_order": "none"}, "notes_on_the_results": {"notes": ["The parameters are for atoms at rest. Velocities are for the γ ray of 73 keV. The splitting has the sign of eQVzz, for the ground level's tabulated quadrupole moment Q of +751 mb (Stone, IAEA, INDC(NDS)-0833, 2021). A site's number counts its element's sites in the structure's order.", "By Löwdin's projections in the DFT code, Ir1's d orbitals hold 8.18 electrons, and dxy + dx²−y² − (dxz + dyz)/2 − dz² is +0.14, with z along the axis of Vzz; Ir2's d orbitals hold 8.23 electrons, and dxy + dx²−y² − (dxz + dyz)/2 − dz² is −0.11, with z along the axis of Vzz. These counts move charge from anions to cations, so they compare only between sites with like neighbours, and to about 0.03 electron. A positive imbalance makes Vzz more positive, but uneven p orbitals, which aren't counted, often outweigh it.", "The isomer shift is against Ir metal, from the density at the nucleus by a straight line that is fitted to the measured shifts of 7 sites. So few sites make the known error itself unsure, and five of them are complex ions, which we calculated in salts of our own choice.", "The remaining notes are on the crystal's structure and ground state.", "The crystal lies 7 meV per atom above another structure of this formula, one built by analogy with a form of YIrSn, in space group Pnma."]}, "run_times": {"this_property": ["r²SCAN single point with electric field gradients (9 atoms, 2,420 k-points): 3.5 min on 4 vCPUs (Intel Xeon).", "r²SCAN single point with electric field gradients on a coarser k-mesh as a check (9 atoms, 1,296 k-points): 2.6 min on 4 vCPUs (Intel Xeon).", "r²SCAN single point (9 atoms, 588 k-points): 58 s on 4 vCPUs (AMD EPYC).", "Together these used 28 vCPU-minutes."]}}